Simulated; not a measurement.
{"step": "Rh(EtCp)(cod)* → Rh(cyclo[CH2CH2CHCHCH2CHCHCH])(EtCp)* + H*", "covered_by": "(EtCp)*, 2 in the cell, or 1.3 a nm²", "abbreviations": {"EtCp": "ethylcyclopentadienyl, C7H9", "cod": "1,5-cyclooctadiene, C8H12"}, "face": "Rh(111)", "about": "Part of a network of reactions for the thermal atomic layer deposition of Rh on itself. The slab was cut from the crystal at rev-vdW-DF2's lattice (a = 3.811 Å), and is 6.6 Å thick, with its lowest 50% of atoms held. In rev-vdW-DF2's tests of this slab with Cl, CO and an adatom, a finer k-mesh than the energies' moved an energy of adsorption by up to 0.01 eV (0.6%), a wider cell (where the site was the same) by 0.04 eV (2.1%), and more held layers by 0.06 eV (3.0%), where the percentages are of those energies' mean size. The clean slab has no moment in rev-vdW-DF2, but r²SCAN+rVV10 has a magnetic state that is 3 meV an atom lower, which isn't used.", "method": "Plane-wave PAW DFT in our DFT code. rev-vdW-DF2 made the structures and vibrations, from starts that learned potentials proposed, and r²SCAN+rVV10, optB88-vdW and RPBE are single points on those structures. optB88-vdW is close kin to rev-vdW-DF2, so their agreement shows little. RPBE has no dispersion, so it binds large fragments too weakly, to the slab and to each other. A star marks what is adsorbed. Energies are electronic, with no zero-point energy unless they say so. PET-MAD ran with D3 dispersion. The slab is Rh100, with its lowest 50 atoms held, in a cell of 1.57 nm² by 27.5 Å, with a dipole correction. Its k-mesh is 2×2 shifted for structures and 3×3 for energies, which are extrapolated from a Gaussian smearing of 0.2 eV. Each energy had a search for lower electronic states. rev-vdW-DF2's also tested for a magnet, and the other methods have spin only where it found one. In a bond or a structure the slab's atoms are marked (s) and the layer's (l), and z is from the slab's highest atom under the layer alone. Atoms count as bonded within 1.22 times the sum of their covalent radii plus 0.1 Å, and hollows of different stacking aren't told apart. Wavenumbers are with the slab held still, so by the reduced mass the stretch of a bond to one of its atoms is too low, by up to about half where that atom is much the lighter. The layer is held still too, so the stretch of a heavy atom's bond to one of its light atoms can be several times too low. The layer's copies are spectators, and whatever the equation names is added to them. Every structure has that same count, which stay whole on the slab but are arranged anew, and its energy is taken against the layer alone, as its own search arranged it, which needn't be the lowest way. What is added can squeeze the spectators into the rest of a small cell, which can cost more than on a wide face at this coverage. Only a metal atom that is added, bare or in a complex, may bond to spectators, and not if one of its ligands is their like. Any other bond to one counts as another species, and so as another step. Whether such a layer would form, or last at a process's temperature, isn't tested here. Each reactant and product is at its lowest found, in a cell of its own with the whole layer. But Rh(EtCp)(cod)* was sought by landing the free molecule, so a lower form may lie behind a barrier. A path may pass through such a form, and the values still count from the given one.", "the_layer_alone_in_rev-vdW-DF2": {"copies_by_their_bonds": {"C to 1 Rh (×5)": 2}}, "search": "The learned potential PET-MAD began 18 scans and 40 guesses with the bonds half made, tried tops in 64 further arrangements of the spectators, and refined the lowest. DFT tried 3 of its lowest paths, and a lower one may exist. Moves between sites, of the spectators too, are taken to be faster than the step.", "known_errors": ["Against 15 barriers of small molecules on Ru, Rh, Ir and NiAl, derived from measurements (three are those of functionals that match molecular beams, one of them RPBE), the mean absolute error was 0.41 eV (46% of the mean size) in rev-vdW-DF2, 0.50 (55%) in r²SCAN+rVV10, 0.35 (39%) in optB88-vdW and 0.16 (18%) in RPBE. On average rev-vdW-DF2 put the 7 from the gas 0.56 eV (77%) too low, the 5 splittings on the surface 0.29 eV (31%) too low and the 3 recombinations 0.28 eV (22%) too high. In rev-vdW-DF2, 29 differences between them of over 0.2 eV (0.87 on average) were 58% off, and 86% had the right sign. So rev-vdW-DF2 missed our pass mark (0.2 eV and 25%, with differences under 50% off and 85% right in sign). RPBE met it. Trends between faces are barely tested. No measured case had a halogen, a precursor or a large ligand, or was on Mo or a silicide.", "In all 26 whole reactions that were checked against tabulated enthalpies (of metal halides, carbonyls and RuO₄), all four methods put the way from the gaseous precursor to the film too far uphill, by a mean 1.6 to 1.9 eV a molecule (47% to 57% of the mean size). Their spread doesn't show this error, and how it's shared among the steps is unknown.", "That check is of clean faces. Among spectators only two values were checked, water's binding among O on Ru and CO's barrier to burning among O on Rh (with 0.44 of a layer, against the measured 0.5), and the mean absolute error was 0.18 eV (20% of the mean size) in rev-vdW-DF2, 0.33 (37%) in r²SCAN+rVV10, 0.18 (21%) in optB88-vdW and 0.27 (30%) in RPBE. These are too few for a pass.", "A lower arrangement may exist. A fragment that is no step's reactant has seldom had such a start.", "Of 161 random states and tops on covered faces, a search twice as long from another seed found one lower by over 0.1 eV for 29 (18%), by 1.12 eV at most, and only a higher one for 25. It found one for 1 of the 2 that had none.", "In 14 random cases with no spin in the narrower cells, VASP's r²SCAN+rVV10 gave the saddles' heights over their two ends within 0.008 eV of this program's on average (1.0% of their mean size), and 0.04 eV at worst."], "outcome": "The top is a saddle that was converged on DFT's forces, with a negative curvature along its mode. DFT relaxations from its two sides gave the structures before and after it. Those could stop at 0.05 eV/Å, so either may be a shelf and no true minimum.", "top_above_the_reactants_eV": {"covered": {"rev-vdW-DF2": 0.54, "r²SCAN+rVV10": 0.49, "RPBE": 1.21}, "clean": {"rev-vdW-DF2": 0.65, "r²SCAN+rVV10": 0.65, "optB88-vdW": 0.65, "RPBE": 0.82}}, "top_above_the_free_molecule_eV": {"covered": {"rev-vdW-DF2": -0.74, "r²SCAN+rVV10": -1.1, "optB88-vdW": -0.92, "RPBE": 1.72, "range": "2.82 eV, 252% of their mean size (0.36 eV without RPBE)", "signs": "differ, but only by RPBE's"}, "clean": {"rev-vdW-DF2": -0.91, "r²SCAN+rVV10": -1.31, "optB88-vdW": -0.97, "RPBE": 1.19}}, "rise_of_the_top_from_the_clean_face_eV": {"rev-vdW-DF2": 0.18, "r²SCAN+rVV10": 0.21, "optB88-vdW": 0.05, "RPBE": 0.53, "range": "0.48 eV, 198% of their mean size (0.16 eV without RPBE)", "signs": "agree"}, "rates": {"about": "By transition-state theory, at kT/h over the highest in free energy of the top and the two sides, with no tunnelling, diffusion or count of equivalent paths. Where two fragments meet, a constant is per site, and is to be multiplied by both coverages. The adsorbate's atoms vibrate harmonically on a rigid slab, with imaginary modes and those under 50 cm⁻¹ raised to that, which understates the entropy of what is loosely bound. They leave out the layer's own vibrations and the entropy of its arrangements. The products apart have no energy here, so no rise to them is counted.", "°C": [200, 300, 400], "forward": {"rev-vdW-DF2_zero_point_change_to_the_top_eV": -0.13, "rev-vdW-DF2_prefactor_over_the_top_at_300_°C_per_s": "2.6e+12", "log10_rate_constant_per_s": {"rev-vdW-DF2": [7.9, 8.8, 9.3], "r²SCAN+rVV10": [8.5, 9.3, 9.8], "optB88-vdW": [7.8, 8.6, 9.2], "RPBE": [0.9, 2.9, 4.4], "range": [7.6, 6.4, 5.4], "range_without_RPBE": [0.7, 0.7, 0.6]}}, "from_the_gas": {"about": "Of an ideal gas that is trapped at every collision, and then either leaves or takes this step, on 15 sites a nm². It assumes a free way to where the path begins, which may be a ready hole in the layer, so the real chance may be orders of magnitude lower.", "collisions_per_site_and_s_at_10_Pa": [4600.0, 4200.0, 3900.0], "log10_chance_per_collision_if_the_way_in_is_free": {"rev-vdW-DF2": [0.0, 0.0, 0.0], "r²SCAN+rVV10": [0.0, 0.0, 0.0], "optB88-vdW": [0.0, 0.0, 0.0], "RPBE": [-22.7, -19.7, -17.4], "range": [22.7, 19.7, 17.4], "range_without_RPBE": [0.0, 0.0, 0.0]}}}, "in_rev-vdW-DF2": {"apart": {"Rh(EtCp)(cod)*": "C to 1 Rh (×2)"}, "along_the_path": {"before": {"parting_C35–H36_Å": 1.11, "bonded": "no bond to the slab"}, "top": {"eV_against_the_top_on_the_structures_mesh": 0.0, "parting_C35–H36_Å": 1.55, "bonded": "C to 1 Rh; H to 1 Rh"}, "after": {"eV_against_the_top_on_the_structures_mesh": -0.62, "parting_C35–H36_Å": 2.62, "bonded": "C to 1 Rh (×2); H to 1 Rh; H to 3 Rh"}}, "at_the_top": {"bonds_to_the_slab_Å": {"C35–Rh(s)": [2.27], "H36–Rh(s)": [1.63]}, "own_bonds_Å": {"C2–C6": 1.53, "Rh1–C9": 2.27, "C6–C9": 1.5, "Rh1–C10": 2.25, "C9–C10": 1.45, "Rh1–C12": 2.28, "C10–C12": 1.42, "Rh1–C14": 2.21, "C12–C14": 1.43, "Rh1–C16": 2.26, "C9–C16": 1.42, "C14–C16": 1.44, "Rh1–C18": 2.13, "Rh1–C20": 2.12, "C18–C20": 1.43, "C20–C22": 1.52, "C22–C25": 1.54, "Rh1–C28": 2.12, "C25–C28": 1.52, "Rh1–C30": 2.16, "C28–C30": 1.42, "C30–C32": 1.52, "C18–C35": 1.48, "C32–C35": 1.54}, "bader_charge_e": 0.02, "bader_charges_e": {"Rh1": 0.49, "C2": 0.03, "C6": 0.06, "C9": -0.07, "C10": -0.12, "C12": -0.09, "C14": -0.11, "C16": -0.1, "C18": -0.14, "C20": -0.08, "C22": 0.04, "C25": 0.06, "C28": -0.08, "C30": -0.1, "C32": 0.06, "C35": -0.07}, "work_function_eV": {"the_layer_alone": 4.13, "with_it": 3.71}, "wavenumbers_cm-1": "875i 32 42 43 63 65 80 92 128 136 143 161 189 214 241 251 271 297 313 321 347 361 366 395 416 419 479 492 567 577 587 609 625 676 692 756 769 773 789 802 810 817 850 857 858 877 886 898 899 937 956 974 979 1000 1005 1033 1036 1040 1042 1059 1059 1081 1116 1150 1167 1187 1190 1213 1219 1250 1251 1275 1282 1299 1305 1328 1338 1340 1352 1357 1382 1401 1417 1422 1427 1436 1438 1451 1457 1463 1859 2605 2860 2893 2912 2923 2931 2940 2941 2947 2965 2974 2994 3004 3009 3019 3034 3058 3123 3142 3147", "to_the_nearest_spectators_Å": ["H37–H(l) 2.20", "H7–H(l) 2.23"], "structure_Å": "Rh1 0.00 0.00 4.28; C2 -0.09 3.87 4.25; H3 0.85 3.29 4.21; H4 -0.24 4.19 5.29; H5 0.03 4.77 3.63; C6 -1.27 3.05 3.73; H7 -2.19 3.65 3.84; H8 -1.16 2.88 2.64; C9 -1.47 1.73 4.41; C10 -2.13 0.58 3.83; H11 -2.52 0.53 2.80; C12 -2.17 -0.48 4.78; H13 -2.62 -1.46 4.65; C14 -1.47 -0.02 5.94; H15 -1.32 -0.58 6.86; C16 -1.08 1.36 5.73; H17 -0.56 1.99 6.44; C18 0.65 -0.31 2.28; H19 -0.30 -0.09 1.72; C20 1.35 0.80 2.85; H21 0.98 1.79 2.54; C22 2.81 0.76 3.26; H23 3.27 1.74 3.05; H24 3.35 0.04 2.61; C25 2.97 0.40 4.75; H26 3.94 -0.09 4.94; H27 2.98 1.33 5.34; C28 1.82 -0.45 5.27; H29 1.67 -0.39 6.35; C30 1.36 -1.64 4.63; H31 0.85 -2.38 5.25; C32 1.99 -2.18 3.35; H33 1.99 -3.28 3.35; H34 3.04 -1.87 3.27; C35 1.15 -1.70 2.15; H36 2.40 -1.85 1.24; H37 0.30 -2.39 2.03; Rh(s) 1.47 -1.98 -0.09; H(l) -1.76 -3.10 2.33; H(l) -3.57 2.58 2.44"}}, "notes": ["In RPBE the reactant lies above the free molecule at this structure, so barriers and rates from that state mean little there."], "doubts": ["The barrier to getting through the layer from the gas has no estimate here, and may be what limits this step."], "run_times": ["a search for a fragment's layers with the learned potential PET-MAD (196 atoms): 5,414 s on 16 vCPUs (AMD EPYC).", "anneals by molecular dynamics, and relaxations with a learned potential, and not DFT (132 atoms): 115 s on one shared H100.", "relaxations with a learned potential, and not DFT (132 atoms): 2 s on one shared H100.", "rev-vdW-DF2 relaxation of a slab in our DFT code, 4 runs (132 atoms): 278 to 805 s each on 16 vCPUs (AMD EPYC).", "rev-vdW-DF2 single point on a slab in our DFT code, with a search for lower electronic states, 3 runs (132 to 169 atoms): 97 to 1,802 s each on 16 vCPUs (AMD EPYC).", "a search for a fragment's poses with the learned potential PET-MAD (137 atoms): 1,999 s on 16 vCPUs (Intel Xeon).", "a search for a step's saddles with the learned potential PET-MAD, 2 runs (137 to 169 atoms): 2,618 to 4,827 s each on 16 vCPUs (AMD EPYC).", "a search for a fragment's poses among spectators with the learned potential PET-MAD (169 atoms): 812 s on 16 vCPUs (Intel Xeon).", "rev-vdW-DF2 search for a saddle and its ends in our DFT code, with the learned potential PET-MAD choosing the steps (169 atoms): 9,532 s on 16 vCPUs (Intel Xeon).", "r²SCAN+rVV10 single point on a slab in our DFT code, with a search for lower electronic states, 2 runs (132 to 169 atoms): 724 to 977 s each on 16 vCPUs (AMD EPYC, Intel Xeon).", "optB88-vdW single point on a slab in our DFT code, with a search for lower electronic states, 2 runs (132 to 169 atoms): 193 to 244 s each on 16 vCPUs (AMD EPYC).", "RPBE single point on a slab in our DFT code, with a search for lower electronic states, 2 runs (132 to 169 atoms): 162 to 177 s each on 16 vCPUs (AMD EPYC).", "rev-vdW-DF2 force constants of an adsorbate by finite differences in our DFT code, 7 runs (169 atoms): 1,287 to 5,080 s each on 16 vCPUs (AMD EPYC, Intel Xeon)."]}